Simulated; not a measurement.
{"formula": "TlP5", "space_group": "Pmc2_1", "property": "infrared spectrum", "method": {"name": "r²SCAN, from the harmonic vibrations at Γ and the Born charges", "program": "dft", "known_error": "In our tests of r²SCAN on 200 measured infrared and Raman lines of 41 crystals, half of the frequencies were within 1.6% and nine in ten within 7%, soft ones worst, but no intensity was compared with a measurement."}, "notes": ["By symmetry, the optical modes are 14A2, seen in Raman spectra alone; and 21A1 + 13B1 + 21B2, seen in both Raman and infrared spectra.", "Only a few kinds of bond are examined in naming a mode's motion, so it may also stretch others.", "The lines are at their harmonic, transverse frequencies. Stability away from Γ wasn't calculated. Intensities are areas, averaged over directions and for a mole of the formula as it's written. A relative one has the largest as 100, and is null where symmetry forbids the line. Brackets give the direction of the field that is absorbed. Only the main shares of the kinetic energy are given.", "The values leave out spin–orbit coupling.", "The remaining notes are on the crystal's structure and ground state.", "The gap in r²SCAN is typically 20 to 30% too narrow, by our tests."], "caution": "Some of these results are doubtful; see the notes after them.", "structure": {"cell": {"a": 6.507, "b": 7.106, "c": 12.334}, "sites": [["Tl", "2a", 0, 0.0247, 0], ["Tl", "2b", 0.5, 0.2223, 0.3412], ["P", "2a", 0, 0.3483, 0.8313], ["P", "2a", 0, 0.3521, 0.2992], ["P", "2a", 0, 0.3877, 0.1266], ["P", "2b", 0.5, 0.1805, 0.9817], ["P", "2b", 0.5, 0.352, 0.834], ["P", "2b", 0.5, 0.3851, 0.1125], ["P", "4c", 0.2499, 0.2248, 0.7329], ["P", "4c", 0.2466, 0.4107, 0.5833]], "relaxed_in": "r²SCAN", "starting_structure": "a measured one from the Crystallography Open Database"}, "values": {"infrared_active_lines": 55, "strongest_line_cm-1": 80, "its_intensity_km_per_mol": 69.9, "total_intensity_km_per_mol": 437, "highest_polar_longitudinal_frequency_cm-1": 488, "lines": [{"frequency_cm-1": 11, "symmetry": "A2", "relative_intensity": null, "raman_active": true, "kinetic_energy": "Tl 100%"}, {"frequency_cm-1": 17, "symmetry": "B1 (∥ a)", "relative_intensity": 55, "raman_active": true, "kinetic_energy": "P 53%, Tl 47%"}, {"frequency_cm-1": 22, "symmetry": "A2", "relative_intensity": null, "raman_active": true, "kinetic_energy": "Tl 99%"}, {"frequency_cm-1": 24, "symmetry": "B1 (∥ a)", "relative_intensity": 4, "raman_active": true, "kinetic_energy": "Tl 96%"}, {"frequency_cm-1": 34, "symmetry": "A1 (∥ c)", "relative_intensity": 0, "raman_active": true, "kinetic_energy": "Tl 91%"}, {"frequency_cm-1": 37, "symmetry": "B2 (∥ b)", "relative_intensity": 0, "raman_active": true, "kinetic_energy": "Tl 94%"}, {"frequency_cm-1": 40, "symmetry": "A1 (∥ c)", "relative_intensity": 5, "raman_active": true, "kinetic_energy": "Tl 71%, P 29%"}, {"frequency_cm-1": 43, "symmetry": "A1 (∥ c)", "relative_intensity": 0, "raman_active": true, "kinetic_energy": "Tl 94%"}, {"frequency_cm-1": 43, "symmetry": "B2 (∥ b)", "relative_intensity": 0, "raman_active": true, "kinetic_energy": "Tl 97%"}, {"frequency_cm-1": 52, "symmetry": "B2 (∥ b)", "relative_intensity": 8, "raman_active": true, "kinetic_energy": "Tl 94%"}, {"frequency_cm-1": 56, "symmetry": "A2", "relative_intensity": null, "raman_active": true, "kinetic_energy": "P 99%"}, {"frequency_cm-1": 62, "symmetry": "A1 (∥ c)", "relative_intensity": 30, "raman_active": true, "kinetic_energy": "Tl 52%, P 48%"}, {"frequency_cm-1": 71, "symmetry": "B2 (∥ b)", "relative_intensity": 0, "raman_active": true, "kinetic_energy": "P 93%"}, {"frequency_cm-1": 79, "symmetry": "A1 (∥ c)", "relative_intensity": 2, "raman_active": true, "kinetic_energy": "P 80%, Tl 20%"}, {"frequency_cm-1": 80, "symmetry": "B2 (∥ b)", "relative_intensity": 100, "raman_active": true, "kinetic_energy": "P 54%, Tl 46%"}, {"frequency_cm-1": 93, "symmetry": "A1 (∥ c)", "relative_intensity": 9, "raman_active": true, "kinetic_energy": "P 91%"}, {"frequency_cm-1": 99, "symmetry": "B2 (∥ b)", "relative_intensity": 5, "raman_active": true, "kinetic_energy": "P 98%"}, {"frequency_cm-1": 113, "symmetry": "B1 (∥ a)", "relative_intensity": 0, "raman_active": true, "kinetic_energy": "P 100%"}, {"frequency_cm-1": 115, "symmetry": "A2", "relative_intensity": null, "raman_active": true, "kinetic_energy": "P 100%"}, {"frequency_cm-1": 118, "symmetry": "A2", "relative_intensity": null, "raman_active": true, "kinetic_energy": "P 100%"}, {"frequency_cm-1": 125, "symmetry": "B1 (∥ a)", "relative_intensity": 9, "raman_active": true, "kinetic_energy": "P 100%"}, {"frequency_cm-1": 136, "symmetry": "A2", "relative_intensity": null, "raman_active": true, "kinetic_energy": "P 100%"}, {"frequency_cm-1": 140, "symmetry": "A1 (∥ c)", "relative_intensity": 2, "raman_active": true, "kinetic_energy": "P 98%"}, {"frequency_cm-1": 147, "symmetry": "B2 (∥ b)", "relative_intensity": 0, "raman_active": true, "kinetic_energy": "P 100%"}, {"frequency_cm-1": 156, "symmetry": "B1 (∥ a)", "relative_intensity": 58, "raman_active": true, "kinetic_energy": "P 100%"}, {"frequency_cm-1": 167, "symmetry": "B1 (∥ a)", "relative_intensity": 58, "raman_active": true, "kinetic_energy": "P 100%"}, {"frequency_cm-1": 172, "symmetry": "B2 (∥ b)", "relative_intensity": 0, "raman_active": true, "kinetic_energy": "P 98%"}, {"frequency_cm-1": 181, "symmetry": "A1 (∥ c)", "relative_intensity": 2, "raman_active": true, "kinetic_energy": "P 98%"}, {"frequency_cm-1": 182, "symmetry": "A2", "relative_intensity": null, "raman_active": true, "kinetic_energy": "P 100%"}, {"frequency_cm-1": 186, "symmetry": "B2 (∥ b)", "relative_intensity": 0, "raman_active": true, "kinetic_energy": "P 99%"}, {"frequency_cm-1": 200, "symmetry": "A1 (∥ c)", "relative_intensity": 15, "raman_active": true, "kinetic_energy": "P 100%"}, {"frequency_cm-1": 229, "symmetry": "A1 (∥ c)", "relative_intensity": 1, "raman_active": true, "kinetic_energy": "P 99%"}, {"frequency_cm-1": 237, "symmetry": "B1 (∥ a)", "relative_intensity": 24, "raman_active": true, "kinetic_energy": "P 100%"}, {"frequency_cm-1": 238, "symmetry": "A2", "relative_intensity": null, "raman_active": true, "kinetic_energy": "P 100%"}, {"frequency_cm-1": 240, "symmetry": "B2 (∥ b)", "relative_intensity": 16, "raman_active": true, "kinetic_energy": "P 100%"}, {"frequency_cm-1": 256, "symmetry": "B1 (∥ a)", "relative_intensity": 0, "raman_active": true, "kinetic_energy": "P 100%"}, {"frequency_cm-1": 257, "symmetry": "A2", "relative_intensity": null, "raman_active": true, "kinetic_energy": "P 100%"}, {"frequency_cm-1": 294, "symmetry": "B2 (∥ b)", "relative_intensity": 0, "raman_active": true, "kinetic_energy": "P 100%"}, {"frequency_cm-1": 296, "symmetry": "A1 (∥ c)", "relative_intensity": 0, "raman_active": true, "kinetic_energy": "P 100%"}, {"frequency_cm-1": 302, "symmetry": "B2 (∥ b)", "relative_intensity": 2, "raman_active": true, "kinetic_energy": "P 100%"}, {"frequency_cm-1": 310, "symmetry": "A1 (∥ c)", "relative_intensity": 0, "raman_active": true, "kinetic_energy": "P 99%"}, {"frequency_cm-1": 362, "symmetry": "A2", "relative_intensity": null, "raman_active": true, "kinetic_energy": "P 100%", "motion": "stretches P–P"}, {"frequency_cm-1": 364, "symmetry": "B1 (∥ a)", "relative_intensity": 1, "raman_active": true, "kinetic_energy": "P 100%", "motion": "stretches P–P"}, {"frequency_cm-1": 364, "symmetry": "A1 (∥ c)", "relative_intensity": 7, "raman_active": true, "kinetic_energy": "P 100%", "motion": "stretches P–P"}, {"frequency_cm-1": 366, "symmetry": "B2 (∥ b)", "relative_intensity": 19, "raman_active": true, "kinetic_energy": "P 100%", "motion": "stretches P–P"}, {"frequency_cm-1": 393, "symmetry": "A1 (∥ c)", "relative_intensity": 0, "raman_active": true, "kinetic_energy": "P 100%", "motion": "stretches P–P"}, {"frequency_cm-1": 396, "symmetry": "B2 (∥ b)", "relative_intensity": 0, "raman_active": true, "kinetic_energy": "P 100%", "motion": "stretches P–P"}, {"frequency_cm-1": 400, "symmetry": "A1 (∥ c)", "relative_intensity": 11, "raman_active": true, "kinetic_energy": "P 100%", "motion": "stretches P–P"}, {"frequency_cm-1": 401, "symmetry": "A2", "relative_intensity": null, "raman_active": true, "kinetic_energy": "P 100%", "motion": "stretches P–P"}, {"frequency_cm-1": 401, "symmetry": "B1 (∥ a)", "relative_intensity": 23, "raman_active": true, "kinetic_energy": "P 100%", "motion": "stretches P–P"}, {"frequency_cm-1": 403, "symmetry": "B2 (∥ b)", "relative_intensity": 0, "raman_active": true, "kinetic_energy": "P 100%", "motion": "stretches P–P"}, {"frequency_cm-1": 413, "symmetry": "B1 (∥ a)", "relative_intensity": 13, "raman_active": true, "kinetic_energy": "P 100%", "motion": "stretches P–P"}, {"frequency_cm-1": 414, "symmetry": "A1 (∥ c)", "relative_intensity": 12, "raman_active": true, "kinetic_energy": "P 100%", "motion": "stretches P–P"}, {"frequency_cm-1": 415, "symmetry": "A2", "relative_intensity": null, "raman_active": true, "kinetic_energy": "P 100%", "motion": "stretches P–P"}, {"frequency_cm-1": 417, "symmetry": "B2 (∥ b)", "relative_intensity": 12, "raman_active": true, "kinetic_energy": "P 100%", "motion": "stretches P–P"}, {"frequency_cm-1": 422, "symmetry": "B1 (∥ a)", "relative_intensity": 7, "raman_active": true, "kinetic_energy": "P 100%", "motion": "stretches P–P"}, {"frequency_cm-1": 423, "symmetry": "A2", "relative_intensity": null, "raman_active": true, "kinetic_energy": "P 100%", "motion": "stretches P–P"}, {"frequency_cm-1": 424, "symmetry": "A1 (∥ c)", "relative_intensity": 84, "raman_active": true, "kinetic_energy": "P 100%", "motion": "stretches P–P"}, {"frequency_cm-1": 432, "symmetry": "B2 (∥ b)", "relative_intensity": 0, "raman_active": true, "kinetic_energy": "P 100%", "motion": "stretches P–P"}, {"frequency_cm-1": 443, "symmetry": "B2 (∥ b)", "relative_intensity": 0, "raman_active": true, "kinetic_energy": "P 100%", "motion": "stretches P–P"}, {"frequency_cm-1": 445, "symmetry": "A2", "relative_intensity": null, "raman_active": true, "kinetic_energy": "P 100%", "motion": "stretches P–P"}, {"frequency_cm-1": 446, "symmetry": "A1 (∥ c)", "relative_intensity": 6, "raman_active": true, "kinetic_energy": "P 100%", "motion": "stretches P–P"}, {"frequency_cm-1": 448, "symmetry": "B1 (∥ a)", "relative_intensity": 0, "raman_active": true, "kinetic_energy": "P 100%", "motion": "stretches P–P"}, {"frequency_cm-1": 457, "symmetry": "B2 (∥ b)", "relative_intensity": 2, "raman_active": true, "kinetic_energy": "P 100%", "motion": "stretches P–P"}, {"frequency_cm-1": 463, "symmetry": "A1 (∥ c)", "relative_intensity": 0, "raman_active": true, "kinetic_energy": "P 100%", "motion": "stretches P–P"}, {"frequency_cm-1": 468, "symmetry": "B2 (∥ b)", "relative_intensity": 0, "raman_active": true, "kinetic_energy": "P 100%", "motion": "stretches P–P"}, {"frequency_cm-1": 472, "symmetry": "A1 (∥ c)", "relative_intensity": 16, "raman_active": true, "kinetic_energy": "P 100%", "motion": "stretches P–P"}, {"frequency_cm-1": 482, "symmetry": "A1 (∥ c)", "relative_intensity": 4, "raman_active": true, "kinetic_energy": "P 100%", "motion": "stretches P–P"}, {"frequency_cm-1": 488, "symmetry": "B2 (∥ b)", "relative_intensity": 0, "raman_active": true, "kinetic_energy": "P 100%", "motion": "stretches P–P"}]}, "ground_state": {"method": "r²SCAN", "program": "dft", "energy_above_hull_meV_per_atom": 0, "magnetic_order": "none"}, "notes_on_the_results": {"notes": ["The second strongest line, at 424 cm⁻¹, is 84% as strong as the strongest, so a small error could make them change places.", "The Born charges, as means over directions and each element's atoms, are 2.17 for Tl and −0.43 for P. A line's dipole needn't follow from the mean Born charges, since their principal values run from 1.55 to 3.15 for Tl and from −2.14 to 1.10 for P.", "The polar mode at 17 cm⁻¹ is so soft that a small error in the forces would move it far.", "The lowest vibration at Γ, at 11 cm⁻¹, is too near zero to tell whether the crystal would distort.", "The remaining notes are on the crystal's structure and ground state.", "Its volume ends 5% larger than in the measured structure from which it began, which is beyond the usual error."]}, "run_times": {"this_property": ["r²SCAN DFPT Γ-point phonons, permittivity and Born charges with their ground state (24 atoms, 48 k-points, further k-points of its own for the field's response): 4.2 min on 16 vCPUs (Intel Xeon).", "r²SCAN DFPT Γ-point phonons with their ground state (24 atoms, 150 k-points): 8.7 min on 16 vCPUs (Intel Xeon).", "Together these used 3.4 vCPU-hours."]}}